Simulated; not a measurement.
{"title": "Os dissolved in orthorhombic MoN", "series": ["Guests in orthorhombic MoN, between the sites", "Guests in orthorhombic MoN, on the Mo site", "Guests in orthorhombic MoN, on the N site", "Os in conducting nitrides, between the sites", "Os in conducting nitrides, on a metal's site", "Os in conducting nitrides, on a non-metal's site"], "method": "Plane-wave PAW DFT in our DFT code, in a neutral periodic cell of the ideal crystal, of fixed size, at 0 K, with no zero-point energy or spin–orbit coupling. The learned potential PET-OMat-S 1.0 proposed starting structures, and gives none of the values. r²SCAN relaxed them with quicker settings: a 2×2×2 k-mesh, a smearing of 0.2 eV, coarser grids, larger cores for a host's late metals, and plane waves that fade out around 390 eV. r²SCAN's energies are single points at those structures, on a 7×7×6 mesh (interpolated from a coarser one) with that cutoff at 570 eV and a search for lower electronic and magnetic states, and are extrapolated from a smearing of 0.1 eV to none. PBEsol, RPBE and optB86b-vdW gave single points on the coarse mesh, with spin only where r²SCAN has moments and with those structures stretched to each one's own lattice, and take r²SCAN's correction for the mesh.", "definitions": "A solution energy is that of putting one guest atom in the crystal, and is positive where that costs energy. The guest comes from hexagonal close-packed Os. A removed host atom goes to a reservoir at either of two limits. Each is where the host meets that pure element (body-centred cubic Mo; N₂ gas) or, if that comes first, where the other element's vacancies cost nothing. Each method has its own limits, which are named as in r²SCAN. These are outer bounds, which ignore antisites, the host's other compounds and any that the guest would form. A relaxation volume is by how much the defect would swell the crystal at a fixed shape (which the bulk modulus also assumes), from the cell's pressure. The strain energy is roughly what that swelling would take off the solution energy, and hasn't been taken off. A route's highest saddle includes the making of any vacancy, and so is its activation energy in equilibrium, along its easiest direction. Routes and sites that aren't listed aren't compared, and may be lower.", "known_errors": "These solution energies haven't been checked against measurements. Interstitials' barriers in compounds haven't been checked against measurements. In compounds, activation energies were on average 51% off the measured ones, and 9 of 10 were too high. That misses our mark for the values. In tests, a final mesh 1.6 times as dense moved 9 solution energies by 0.03 eV on average (0.9% of their size, and 0.06 eV at most). Cells of twice the size moved 15 solution energies by 0.05 eV on average (1.4% of their size, and 0.19 eV at most). VASP in our DFT code's place moved 9 solution energies by 0.01 eV on average (0.3% of their size, and 0.03 eV at most).", "doubts": ["Some of these results are doubtful; see the notes after them."], "host": {"name": "orthorhombic MoN", "structure": "MnP type, a distortion of the NiAs stacking, as a model of the hexagonal δ phase, which is unstable at 0 K in r²SCAN", "space_group": "Pnma (62)", "r²SCAN lattice constants, Å": [5.619, 2.854, 5.016], "r²SCAN bulk modulus, GPa": 355, "supercell": "96 sites, at least 10.24 Å from their images", "formation energy, eV per atom": {"r²SCAN": -0.51, "PBEsol": -0.6, "RPBE": -0.22, "optB86b-vdW": -0.59}, "r²SCAN mean Bader charges, e": {"Mo": 1.48, "N": -1.48}, "r²SCAN chemical potentials, in eV from the pure elements'": {"Mo-rich": {"Mo": 0.0, "N": -1.03}, "N-rich": {"Mo": -1.03, "N": 0.0}}}, "sites": {"on the Mo site": {"solution energy, eV": {"against pure Mo": {"r²SCAN": 2.57, "PBEsol": 2.63, "RPBE": 2.54, "optB86b-vdW": 2.61}, "Mo-rich": {"r²SCAN": 2.57, "PBEsol": 2.63, "RPBE": 2.54, "optB86b-vdW": 2.61}, "N-rich": {"r²SCAN": 1.54, "PBEsol": 1.56, "RPBE": 2.1, "optB86b-vdW": 1.53}}, "agreement": "r²SCAN, PBEsol, RPBE and optB86b-vdW put its value against pure Mo from 2.54 to 2.63 eV, a spread of 4% of r²SCAN's value.", "in r²SCAN": {"guest's nearest atoms' distances, Å": {"N": [2.15, 2.16, 2.16, 2.17, 2.19, 2.2], "Mo": [2.7, 2.71]}, "guest's Bader charge, e": 1.07, "guest's Bader volume, Å³": 12.3, "guest's moment, μB": 0.0, "relaxation volume, Å³": -0.4, "those distances in the perfect crystal, Å": {"N": [2.15, 2.18, 2.18, 2.18, 2.18, 2.22], "Mo": [2.65, 2.65]}, "guest's distance from the site, Å": 0.03, "largest move of a host atom, Å": 0.09, "strain energy of the fixed cell, eV": 0.0, "atoms around the guest (x y z from it, Å)": "N 1.25 1.45 -0.97; N 1.33 -1.40 -0.95; N 1.47 0.03 1.58; N -1.49 -1.40 0.75; N -1.48 1.46 0.70; N -1.26 0.00 -1.80; Mo 0.01 -1.49 2.26; Mo 0.01 1.54 2.24; Mo -0.01 -2.82 0.01; Mo 2.81 0.09 -0.25; Mo -2.82 -0.03 -0.27; Mo -0.01 2.96 0.00; Mo 0.02 -1.48 -2.77; Mo 0.01 1.51 -2.80; N -1.26 0.04 3.23"}}, "on the N site": {"solution energy, eV": {"against pure N": {"r²SCAN": 8.14, "PBEsol": 8.28, "RPBE": 7.05, "optB86b-vdW": 8.0}, "Mo-rich": {"r²SCAN": 7.11, "PBEsol": 7.07, "RPBE": 6.61, "optB86b-vdW": 6.81}, "N-rich": {"r²SCAN": 8.14, "PBEsol": 8.15, "RPBE": 7.05, "optB86b-vdW": 7.89}}, "agreement": "r²SCAN, PBEsol, RPBE and optB86b-vdW put its value against pure N from 7.05 to 8.28 eV, a spread of 15% of r²SCAN's value.", "in r²SCAN": {"guest's nearest atoms' distances, Å": {"Mo": [2.31, 2.31, 2.34, 2.45, 2.47, 2.5], "N": [2.87, 2.94, 2.94, 2.95, 2.96, 2.97, 2.98]}, "guest's Bader charge, e": -0.72, "guest's Bader volume, Å³": 15.7, "guest's moment, μB": 0.0, "relaxation volume, Å³": 15.8, "those distances in the perfect crystal, Å": {"Mo": [2.15, 2.18, 2.18, 2.18, 2.18, 2.22]}, "guest's distance from the site, Å": 0.17, "largest move of a host atom, Å": 0.28, "strain energy of the fixed cell, eV": 0.29, "atoms around the guest (x y z from it, Å)": "Mo -1.21 1.62 -1.11; Mo -1.19 -1.67 -1.07; Mo -1.16 0.00 2.02; Mo 1.74 1.57 -0.71; Mo 1.72 -1.62 -0.72; Mo 1.76 -0.15 1.76; N 0.15 2.87 0.03; N 0.16 -2.94 0.03; N 0.37 1.41 2.56; N -2.44 1.43 0.83; N 0.30 1.46 -2.55; N 0.37 -1.51 -2.53; N 0.30 -1.47 2.58; N -2.49 -1.47 0.88; N -2.62 -0.05 -1.74; N 2.95 -0.02 -1.67; Mo -1.13 -0.08 -3.24"}}, "added, as an interstitial": {"solution energy, eV": {"r²SCAN": 8.39, "PBEsol": 8.01, "RPBE": 7.58, "optB86b-vdW": 7.94}, "agreement": "r²SCAN, PBEsol, RPBE and optB86b-vdW put it from 7.58 to 8.39 eV, a spread of 10% of r²SCAN's value.", "in r²SCAN": {"form": "The guest lies off the sites, 1.66 Å from the nearest.", "guest's nearest atoms' distances, Å": {"N": [1.9, 1.91, 1.92], "Mo": [2.47]}, "guest's Bader charge, e": 0.45, "guest's Bader volume, Å³": 11.6, "guest's moment, μB": 0.0, "relaxation volume, Å³": 22.5, "atoms around the guest (x y z from it, Å)": "N 0.11 1.64 -0.96; N 0.07 -1.63 -0.98; N -0.18 -0.01 1.91; Mo -1.54 -1.68 0.93; Mo -1.58 1.67 0.93; Mo -1.53 0.01 -1.94; Mo 1.57 1.64 0.99; Mo 1.56 -1.65 1.00; Mo 1.55 -0.01 -1.98; N 2.77 0.00 -0.03; N -2.92 0.00 -0.04; N -0.07 2.84 1.71; N -0.06 -2.89 1.71; N 0.00 -0.01 -3.43", "strain energy of the fixed cell, eV": 0.58}}}, "compared": {"Mo-rich": {"lowest of these sites": {"r²SCAN": "Mo site", "PBEsol": "Mo site", "RPBE": "Mo site", "optB86b-vdW": "Mo site"}, "each route's highest saddle over the guest on its lowest site, eV": {"as an interstitial": {"r²SCAN": 8.78, "PBEsol": 8.59, "RPBE": 7.88, "optB86b-vdW": 8.32}, "by Mo vacancies": {"r²SCAN": 3.52, "PBEsol": 4.0, "RPBE": 3.05, "optB86b-vdW": 3.86}}, "lowest of these routes": {"r²SCAN": "by Mo vacancies", "PBEsol": "by Mo vacancies", "RPBE": "by Mo vacancies", "optB86b-vdW": "by Mo vacancies"}}, "N-rich": {"lowest of these sites": {"r²SCAN": "Mo site", "PBEsol": "Mo site", "RPBE": "Mo site", "optB86b-vdW": "Mo site"}, "each route's highest saddle over the guest on its lowest site, or in a pair with a vacancy where that lies lower, eV": {"as an interstitial": {"r²SCAN": 10.15, "PBEsol": 10.04, "RPBE": 8.58, "optB86b-vdW": 9.77}, "by Mo vacancies": {"r²SCAN": 2.85, "PBEsol": 3.31, "RPBE": 2.88, "optB86b-vdW": 3.15}}, "such a pair's depth under the lowest site, with its vacancy paid for and with no clusters, eV": {"on Mo sites": {"r²SCAN": 0.35, "PBEsol": 0.38, "RPBE": 0.26, "optB86b-vdW": 0.37}}, "lowest of these routes": {"r²SCAN": "by Mo vacancies", "PBEsol": "by Mo vacancies", "RPBE": "by Mo vacancies", "optB86b-vdW": "by Mo vacancies"}}}, "notes_on_the_results": {"doubts": ["With the quicker settings the perfect supercell distorts by itself, and gains 0.07 eV. Its defects may distort it differently, so their energies are uncertain by about that much.", "The route as an interstitial has doubts, which its own record lists.", "The route by Mo vacancies has doubts, which its own record lists."]}, "run_times": ["r²SCAN relaxation of the perfect supercell, in our DFT code (96 atoms): 48 s on 16 vCPUs (AMD EPYC).", "r²SCAN single points at the full cutoff, on the fine mesh with a search for lower electronic states, and on the coarse mesh, in our DFT code (96 atoms): 927 s on 16 vCPUs (Intel Xeon).", "single points in PBEsol, RPBE, optB86b-vdW, in our DFT code (96 atoms): 85 s on 8 vCPUs (AMD EPYC).", "relaxations of a reference crystal or molecule in each functional, in our DFT code, 8 runs (1 to 8 atoms): 7 to 289 s each on 8 vCPUs (AMD EPYC, Intel Xeon).", "a search for single sites' forms with the learned potential PET-OMat-S 1.0, which only proposes structures, 2 runs (96 atoms): 41 to 48 s each on 4 vCPUs (AMD EPYC).", "r²SCAN relaxations of one site, in our DFT code, 2 runs (96 atoms): 177 to 197 s each on 8 vCPUs (AMD EPYC 9755).", "r²SCAN single points at the full cutoff, on the fine mesh with a search for lower electronic states, and on the coarse mesh, in our DFT code, 7 runs (96 to 97 atoms): 34 to 52 s each on one H100.", "single points in PBEsol, RPBE, optB86b-vdW, in our DFT code, 3 runs (96 to 97 atoms): 10 to 27 s each on one H100.", "a search for forms and paths with the learned potential PET-OMat-S 1.0, which only proposes structures (97 atoms): 1,330 s on 8 vCPUs (AMD EPYC).", "a stretch of the search for the lowest path, which is many r²SCAN relaxations and elastic bands, in our DFT code (97 atoms): 379 s on one H100."]}